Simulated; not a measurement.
{"formula": "CaSnO3", "space_group": "Pnma", "property": "point defect", "of": {"defect": "Cl on O's site", "site": ["O", "4c", 0.4614, 0.25, 0.6036]}, "method": {"name": "HSE06 supercell at one k-point, with the atoms held where r²SCAN left them after a search in PBEsol, and corrected for its size", "program": "VASP 6.6.1, with our DFT code for the band gap and the permittivities, and pydefect 0.10.1 for the correction", "known_error": "Twenty donors' levels were 0.13 eV from measured ones on average, but the eight deeper than 0.1 eV were 0.3 off and the worst 1.2."}, "notes": ["Charges from +1 to −1 were calculated, in a supercell of 80 atoms whose images lie 11.0 Å apart. There, at one mean-value k-point, away from Γ, VASP relaxed nine defect structures with PBEsol, and then, with r²SCAN, the best at each charge that the defect held. A relaxation stops, often at its first step in the second functional, once it is predicted to gain under 4 meV more in the first or 8 meV in the second, and that gain is counted. One that runs out of steps may have up to 50 meV left. The size correction (after Kumagai and Oba) uses a static permittivity of 14 to 21 by axis. Of two sites it is on the one that is lowest at a charge of +1, by 0.07 eV in PBEsol. Its other charges were started only there, and on another site its levels may differ.", "Only the nearest neighbours are listed, so longer bonds may be left out.", "The remaining notes are on the crystal's structure and ground state.", "The gap in r²SCAN is typically 20 to 30% too narrow, by our tests."], "caution": "Some of these results are doubtful; see the notes after them.", "structure": {"cell": {"a": 5.684, "b": 7.894, "c": 5.513}, "sites": [["Ca", "4c", 0.0533, 0.25, 0.4859], ["Sn", "4a", 0, 0, 0], ["O", "4c", 0.4614, 0.25, 0.6036], ["O", "8d", 0.2013, 0.5543, 0.6979]], "relaxed_in": "r²SCAN", "starting_structure": "a measured one from the Crystallography Open Database"}, "values": {"host_band_gap_eV": 4.19, "stable_charges": [1, 0], "further_charges_may_be_stable": true, "transition_levels": [{"charges": "+1/0", "above_valence_band_eV": 4.16, "below_conduction_band_eV": 0.02, "kind": "shallow donor"}]}, "ground_state": {"method": "r²SCAN", "program": "our DFT code", "energy_above_hull_meV_per_atom": 0, "magnetic_order": "none"}, "notes_on_the_results": {"notes": ["VASP then ran HSE06 on two of the defect's structures and on the perfect cell, with the atoms held. Those are the states that were stable in r²SCAN or might become so, and the hybrid hasn't tested any other charge. The valence-band top is the perfect cell's highest level, moved by r²SCAN's step from its k-point to the true top, and the gap of 4.2 eV is HSE06's by our DFT code. These values leave out spin–orbit coupling, which hardly changes the ground state's gap.", "As the Fermi level rises through the gap, the defect's charge goes from +1 to 0. (+1/0) is shallow: no deeper state of its electron was found, and a hydrogen-like model with a calculated band mass of 0.41 free-electron masses binds it by roughly 0.022 eV. No negative state was found to be stable in the gap.", "Counting from the valence-band top, the study from r²SCAN's energies, in the same gap, has (+1/0) shallow, about 0.022 eV from the conduction-band bottom by a hydrogen-like model.", "At a charge of +1, it has 2 Sn at 2.42 Å, 2 Ca at 2.53 to 2.70 Å and 2 O at 2.93 Å, where O had 2 Sn at 2.07 Å, 2 Ca at 2.32 to 2.41 Å and 2 O at 2.87 Å, and lies 0.3 Å off the site.", "In HSE06 some of the charge is in a band at a charge of 0, so that state is left out.", "At a charge of −1 the extra electrons spread widely from each of the search's usual starting structures that settled in PBEsol, whose conduction band lies too low. So four distorted starting structures were relaxed again at a k-point where that band lies 0.60 eV higher. None gave a settled structure with those electrons localised in the gap. A DX centre isn't ruled out.", "These further numbers aren't settled. A state at a charge of 0 isn't counted, since some of the charge is in a band. If it is counted, then by HSE06's own states, at +1 and 0, (+1/0) lies 0.40 eV inside the conduction band. The energy of so spread an electron depends on the cell. At its one k-point, the perfect crystal's lowest empty level lies 0.69 eV above the conduction-band bottom, and the electron gains up to 0.13 eV by exchange with itself.", "A shallow level's depth isn't the hybrid's own, since the model takes its mass and permittivity from the study in r²SCAN. HSE06 often makes so wide a gap too narrow, by a few tenths of an eV or, in the widest, by over 2 eV, so levels may lie further from one edge or both than is given, and one just inside the true gap may be missed."]}, "run_times": {"this_property": ["Our DFT code, r²SCAN single point (20 atoms, 36 k-points): 11 s on 4 vCPUs (AMD EPYC).", "Our DFT code, HSE06 single point with band energies (20 atoms, 24 k-points, bands at 3 k-points): 56 s on 16 vCPUs (AMD EPYC).", "Our DFT code, r²SCAN single point with band energies (20 atoms, 90 k-points, bands at 4 k-points): 15 s on 4 vCPUs (AMD EPYC).", "Our DFT code, r²SCAN DFPT Γ-point phonons, permittivity and Born charges with their ground state (20 atoms, 36 k-points, further k-points of its own for the field's response): 36 s on 16 vCPUs (AMD EPYC).", "pydefect, finite-size charge corrections, 10 runs: 2 to 3 s each on 4 vCPUs (AMD EPYC), summing to 21 s.", "Its runs, timed or not, include those on the perfect crystal, and the semilocal search for the defect's structures."]}}